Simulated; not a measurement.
{"formula": "CoSn3", "space_group": "P2_1/m", "property": "orbital make-up of the electronic states", "method": {"name": "r²SCAN, with Löwdin's projections of the states", "program": "our DFT code", "known_error": "In our tests on 61 crystals, our DFT code and VASP agreed within 0.05 eV on a centre and 1 point on a share nine times in ten, but another choice of orbitals often changes a share by 10 to 60% of itself, and typically moves a centre by 0.1 eV, or by 0.3 for an early metal's d and 0.7 for a metal's p."}, "notes": ["Our DFT code projects the states on free atoms' orbitals, made orthogonal by Löwdin's method, and our own script averages over energy, so counts and shares are approximate.", "A shell's centre is the mean energy of the middle 80% of its filled states, over all its element's atoms, and its marks are the means around their 10% and 90% points. Its count includes its share of the bonds, so a formally empty shell has one too.", "Energies are from the Fermi level, and states are counted down to −12 eV, or −17 for Sn 5s and Sn 5p. A shell may have gaps between its marks, so its centre is a mean and needn't be a level. Weight in a distant band can pull a mark far out, and the centre too.", "Densities of states are of both spins, and are converged to about 5%, except beside narrow peaks and in dips. Those at the Fermi level are averaged over about 0.1 eV, so beside a steep edge they take in its tail.", "The rest of the states lies in shells that aren't named, such as most elements' outer s, or in no orbital, as between the atoms. Most metals' empty p shells aren't projected on, so their neighbours' counts and shares take in part of that weight.", "These states are calculated without spin–orbit coupling, which would split Sn 5p.", "The remaining notes are on the crystal's structure and ground state.", "r²SCAN puts the magnetic metals Cr, Fe and Co too low in energy beside many of their compounds, so one that has been made can seem unstable, most of all where that element is among its competing phases. r²SCAN puts grey tin, the reference for Sn, about 0.1 eV per atom too far below white tin, the metal (against the real difference in Mehl et al., arXiv:2010.07168). So a metal's formation energy can be about 0.1 eV too high for each Sn atom, as our fit to measured intermetallics also finds, with a wide scatter. That changes its energy above the hull only where elemental Sn is a competing phase.", "r²SCAN can give a metal moments that are too large, or that the real one lacks, and can choose the wrong order."], "values": {"filled_shells": {"Co 3d": {"electrons_per_atom": 8.0, "centre_eV": -2.0, "lower_mark_eV": -3.6, "upper_mark_eV": -0.8}, "Sn 5s": {"electrons_per_atom": 1.5, "centre_eV": -7.61, "lower_mark_eV": -10.6, "upper_mark_eV": -2.6}, "Sn 5p": {"electrons_per_atom": 2.6, "centre_eV": -3.76, "lower_mark_eV": -8.5, "upper_mark_eV": -1.0}}, "states_at_the_fermi_level_per_eV_per_atom": 0.36, "mean_states_per_eV_per_atom_in_ranges_from_the_fermi_level": {"−1.5 to 0 eV": 0.73, "−0.3 to 0 eV": 0.35, "0 to 0.3 eV": 0.54, "0 to 1.5 eV": 0.54}, "shares_at_the_fermi_level_percent": {"Sn 5p": 44, "Co 3d": 40, "Sn 5s": 12, "the rest": 4}, "states_at_the_fermi_level_per_eV_per_atom_of_its_element": {"Co 3d": 0.57, "Sn 5s": 0.059, "Sn 5p": 0.21}}, "structure": {"cell": {"a": 5.253, "b": 4.52, "c": 7.422, "beta": 91.69}, "sites": [["Co", "2e", 0.151, 0.25, 0.0954], ["Sn", "2e", 0.3409, 0.25, 0.4365], ["Sn", "2e", 0.6573, 0.25, 0.0824], ["Sn", "2e", 0.9912, 0.25, 0.7415]], "relaxed_in": "r²SCAN", "starting_structure": "a calculated one from the Alexandria database"}, "ground_state": {"method": "r²SCAN", "program": "our DFT code", "energy_above_hull_meV_per_atom": 139, "magnetic_order": "ferromagnetic"}, "notes_on_the_results": {"notes": ["Within 1.5 eV of the Fermi level the density of states, per eV and atom and averaged over about 0.1 eV, is highest (1.04) at −1.40 eV. Within 1.5 eV of the Fermi level it is lowest (0.30) at −0.05 eV.", "The remaining notes are on the crystal's structure and ground state.", "Another structure of this formula, one from the Materials Project in space group I4_1/acd, lies 48 meV per atom below the crystal."]}, "run_times": {"this_property": ["Our DFT code, r²SCAN single point with density of states (8 atoms, 280 k-points, 1,755-point k-mesh for the density of states, spin-polarised): 74 s on 16 vCPUs (AMD EPYC)."]}}